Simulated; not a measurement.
{"formula": "YBiBr6", "space_group": "C2", "property": "effective masses", "method": {"name": "r²SCAN+rVV10 without spin–orbit coupling or phonons, as the bare bands' conductivity masses, averaged over each edge's carriers at 300 K", "program": "The DFT code and BoltzTraP2 26.3.1", "known_error": "Without spin–orbit coupling, masses in compounds of Tl, Pb, Bi, Po or At can be far off, and in our tests on two lead chalcogenides were about four times the measured ones or more."}, "notes": ["The layers lie in the ab plane.", "A carrier's mass is the harmonic mean over directions.", "The distance to the next band is the least at one k-point, among the states within 0.1 eV of the edge.", "Spin–orbit coupling on its heavy atoms can change the masses markedly.", "Coordinates of k are in the reciprocal axes of the conventional cell.", "The remaining notes are on the crystal's structure and ground state.", "Without spin–orbit coupling, the gap in r²SCAN+rVV10 of a compound of Pb, Bi or Po can be far wider than the real one, as it is in PbTe and Bi₂Te₃.", "With spin–orbit coupling a gap in r²SCAN+rVV10 is usually too narrow, so it needn't be nearer the real one than the gap without."], "structure": {"cell": {"a": 7.122, "b": 12.322, "c": 6.778, "beta": 110.34}, "sites": [["Y", "2a", 0, 0, 0], ["Bi", "2a", 0, 0.3327, 0], ["Br", "4c", 0.2406, 0.9969, 0.7498], ["Br", "4c", 0.237, 0.1625, 0.2568], ["Br", "4c", 0.2507, 0.3402, 0.7482]], "relaxed_in": "r²SCAN+rVV10", "starting_structure": "a calculated one from the Open Quantum Materials Database"}, "values": {"electron_mass_mₑ": 2.2, "electron_masses_by_direction_mₑ": {"at 2° from [101]": 1.2, "along b": 3.2, "at 5° from [10−1]": 5.0}, "electron_mass_within_layers_mₑ": 2.6, "electron_density_of_states_mass_mₑ": 5.3, "effective_density_of_conduction_states_at_300_K_per_cm3": 3.1e+20, "conduction_bottom_at": "zone-boundary point k = (0.5, 0.5, −0.5)", "distance_to_the_next_conduction_band_eV": 0.04, "hole_mass_mₑ": 2.0, "hole_masses_by_direction_mₑ": {"at 2° from the normal to the bc plane": 1.3, "at 2° from c": 2.4, "along b": 3.0}, "hole_mass_within_layers_mₑ": 1.9, "hole_density_of_states_mass_mₑ": 4.8, "effective_density_of_valence_states_at_300_K_per_cm3": 2.6e+20, "valence_top_at": "near k = (0.2, 0.18, 0.22)", "distance_to_the_next_valence_band_eV": 0.19}, "ground_state": {"method": "r²SCAN+rVV10", "program": "dft", "energy_above_hull_meV_per_atom": 0, "magnetic_order": "none"}, "run_times": {"this_property": ["r²SCAN+rVV10 single point with band energies, 5 runs (8 atoms, 36 k-points): from 10 s (bands at 64 k-points) to 28 s (bands at 271 k-points) on 16 vCPUs (Intel Xeon), summing to 95 s.", "r²SCAN+rVV10 single point with band energies (8 atoms, 36 k-points, bands at 1 k-point): 15 s on 4 vCPUs (Intel Xeon).", "BoltzTraP2, band interpolation and Boltzmann transport (8 atoms, 5 bands, 593 irreducible k-points): 5 s on 4 vCPUs (Intel Xeon).", "Together these used 27 vCPU-minutes."]}}